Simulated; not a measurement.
{"formula": "Na2YInO4", "space_group": "P2/m", "property": "orbital make-up of the electronic states", "method": {"name": "r²SCAN, with Löwdin's projections of the states", "program": "our DFT code", "known_error": "In our tests on 61 crystals, our DFT code and VASP agreed within 0.05 eV on a centre and 1 point on a share nine times in ten, but another choice of orbitals often changes a share by 10 to 60% of itself, and typically moves a centre by 0.1 eV, or by 0.3 for an early metal's d and 0.7 for a metal's p."}, "notes": ["Our DFT code projects the states on free atoms' orbitals, made orthogonal by Löwdin's method, and our own script averages over energy, so counts and shares are approximate.", "A shell's centre is the mean energy of the middle 80% of its filled states, over all its element's atoms, and its marks are the means around their 10% and 90% points. Its count includes its share of the bonds, so a formally empty shell has one too.", "What a shell has below the lowest energy that is counted, as in the 2s bands of N, O and F, is left out, so its count can be short.", "Energies are from the valence-band top, and states are counted down to −12 eV, or −17 for In 5s. A shell may have gaps between its marks, so its centre is a mean and needn't be a level. Weight in a distant band can pull a mark far out, and the centre too.", "The shares of the highest filled and the lowest empty state are means over any states that are degenerate with them. Those within 0.3 eV can differ, since a flatter band nearby can outweigh that state.", "The d shell of Y is wide enough to take in part of the neighbours' states, so its weight in the filled states can be too high.", "These states are calculated without spin–orbit coupling, which would split In 5p.", "The remaining notes are on the crystal's structure and ground state.", "The gap in r²SCAN is typically 20 to 30% too narrow, by our tests."], "caution": "Some of these results are doubtful; see the notes after them.", "values": {"filled_shells": {"Y 4d": {"electrons_per_atom": 1.2, "centre_eV": -1.92, "lower_mark_eV": -3.8, "upper_mark_eV": -0.7}, "In 5s": {"electrons_per_atom": 0.6, "centre_eV": -4.49, "lower_mark_eV": -12.2, "upper_mark_eV": -3.6}, "In 5p": {"electrons_per_atom": 0.7, "centre_eV": -2.29, "lower_mark_eV": -2.9, "upper_mark_eV": -1.3}, "O 2p": {"electrons_per_atom": 5.1, "centre_eV": -1.12, "lower_mark_eV": -2.9, "upper_mark_eV": -0.2}}, "shares_within_0.3_eV_of_the_valence_band_top_percent": {"O 2p": 96, "Y 4d": 1, "the rest": 3}, "shares_within_0.3_eV_of_the_conduction_band_bottom_percent": {"In 5s": 25, "O 2p": 9, "Y 4d": 5, "the rest": 60}, "shares_of_the_highest_filled_state_percent": {"O 2p": 96, "the rest": 4}, "shares_of_the_lowest_empty_state_percent": {"In 5s": 25, "O 2p": 6, "Y 4d": 5, "the rest": 65}}, "structure": {"cell": {"a": 5.71, "b": 3.33, "c": 5.828, "beta": 109.32}, "sites": [["Na", "1a", 0, 0, 0], ["Na", "1e", 0.5, 0.5, 0], ["Y", "1f", 0, 0.5, 0.5], ["In", "1g", 0.5, 0, 0.5], ["O", "2m", 0.2423, 0, 0.7159], ["O", "2n", 0.2696, 0.5, 0.2847]], "relaxed_in": "r²SCAN", "starting_structure": "a calculated one from the Alexandria database"}, "ground_state": {"method": "r²SCAN", "program": "our DFT code", "energy_above_hull_meV_per_atom": 33, "magnetic_order": "none"}, "notes_on_the_results": {"notes": ["The rest of the states lies in shells that aren't named, such as most elements' outer s, or in no orbital, as between the atoms. At the conduction-band bottom it is so large that the named shells are a poor description. Most metals' empty p shells aren't projected on, so their neighbours' counts and shares take in part of that weight."]}, "run_times": {"this_property": ["Our DFT code, r²SCAN single point with density of states (8 atoms, 200 k-points, 1,870-point k-mesh for the density of states): 7 s on 16 vCPUs (AMD EPYC)."]}}